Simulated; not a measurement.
{"formula": "SrSc2F8", "space_group": "C2/m", "property": "point defect", "of": {"defect": "Sr vacancy"}, "method": {"name": "r²SCAN supercell at one k-point, searched from several starting structures in PBEsol, corrected for its size, and set against HSE06's band edges", "program": "VASP 6.6.1, with our DFT code for the band edges and the permittivity, and pydefect 0.10.1 for the correction"}, "notes": ["Charges from +2 to −2 were calculated, in a supercell of 66 atoms whose images lie 9.5 Å apart. There, at one mean-value k-point, away from Γ, VASP relaxed 30 defect structures with PBEsol, and then, with r²SCAN, the best at each charge that the defect held. A relaxation stops, often at its first step in the second functional, once it is predicted to gain under 4 meV more in the first or 8 meV in the second, and that gain is counted. One that runs out of steps may have up to 50 meV left. The size correction (after Kumagai and Oba) uses a static permittivity of 10.9 to 13.7 by axis.", "Only the nearest neighbours are listed, so longer bonds may be left out.", "The remaining notes are on the crystal's structure and ground state.", "The gap of a halide in r²SCAN is typically 25 to 35% too narrow, by our tests."], "caution": "Some of these results are doubtful; see the notes after them.", "structure": {"cell": {"a": 6.547, "b": 9.784, "c": 4.026, "beta": 100.07}, "sites": [["Sr", "2a", 0, 0, 0], ["Sc", "4h", 0, 0.3237, 0.5], ["F", "4g", 0, 0.2593, 0], ["F", "4i", 0.3928, 0, 0.2216], ["F", "8j", 0.1894, 0.1388, 0.5674]], "relaxed_in": "r²SCAN", "starting_structure": "a calculated one from the Alexandria database"}, "values": {"stable_charges": null, "transition_levels": null, "formation_energy_with_fermi_level_at_valence_band_top_eV": null, "formation_energy_with_fermi_level_in_mid_gap_eV": null}, "ground_state": {"method": "r²SCAN", "program": "our DFT code", "energy_above_hull_meV_per_atom": 13, "magnetic_order": "none"}, "notes_on_the_results": {"notes": ["The band edges are HSE06's, by our DFT code, 8.1 eV apart. Aligned by the mean electrostatic potential, HSE06's valence-band top lies 1.06 eV below r²SCAN's, and its conduction-band bottom 0.77 eV above r²SCAN's, whose gap is 6.28 eV with the supercell's settings. Unless it is said below, a deep level stays put while those edges move, so its depth changes by that edge's shift.", "The defect's levels aren't settled, since at a charge of 0 a run didn't finish or didn't settle.", "The study goes on without counting those runs of the defect, so none of the numbers below is settled. As the Fermi level rises through the gap, the defect's charge goes from +2 to −1, then −2. (+2/−1) isn't settled: at a charge of +1, its electron might trap itself in so polar a crystal, and no distortion that would trap it was calculated. Whatever that state's energy, the charges +2 and 0 cross 0.67 eV above the valence-band top and 7.44 eV below the conduction-band bottom. (−1/−2) lies 2.56 eV above the valence-band top and 5.54 eV below the conduction-band bottom: its hole traps itself on a single F (one with 2 Sc neighbours). That comes from the closed shell's own orbital, counted from the band edge, which avoids the self-interaction that spreads such a carrier. This level moves with that edge, so HSE06's shift is no part of its depth.", "At a charge of −2, its 12 nearest F (at first 2.54 to 2.76 Å away) move about 0.1 Å outwards. At a charge of +2, one F atom nearby moves 1.5 Å towards the site, and then has 1 F at 1.45 Å, while 4 other F atoms move 0.8 to 1.1 Å towards the site, and 4 atoms have between them formed 2 F–F bonds of 1.45 to 1.50 Å. At a charge of −1 the defect has the trapped hole. 79% of its orbital is on one F, with 16% on another F nearby. The first F's 2 bonds to Sc, of 2.04 Å, lengthen by 0.42 Å. The angle between those two bonds closes from 114° to 98°.", "Formation energy, not settled: −1.22 eV with the Fermi level in mid-gap (2.96 eV at the valence-band top and −9.32 eV at the conduction-band bottom), under the conditions of growth that favour the defect most, with a chemical potential, counted from the element at 0 K, of −10.68 eV for Sr, in equilibrium with F₂ gas at 1000 K and 1 bar, solid ScF₃ from the Materials Project and solid Sr₂ScF₇ from the Materials Project. Under the conditions that favour it least, it costs 9.17 eV more. Where the energy is below zero, the defect would form until it had moved the Fermi level. These energies put the crystal 13 meV per atom above its competing phases of other formulas, which is within the functional's error, so it is taken as level with them, which narrows the chemical potentials' range or fixes them.", "At a charge of −1 the defect can capture an electron from the conduction-band bottom, which frees 5.54 eV. Its luminescence isn't settled, since its levels aren't, so these numbers are only for information. The atoms then move, by 3.5 amu^½ Å in mass-weighted distance, and give 2.55 eV to phonons, so the emission peaks at 2.99 eV. Of that relaxation, 0.66 eV is the correction for the cell's size, mostly for the ions' polarisation beyond it. The motion and its forces are only those within the cell. By the forces that set off that motion, the phonons' mean energy is 44 meV, and so the Huang–Rhys factor is 58. That makes the band 0.79 eV wide at half its height in the cold, and 0.95 eV at 300 K. The two states' parabolas cross 0.88 eV up, which is the classical barrier to capture without light. Any error in HSE06's gap passes into these energies.", "At a charge of +1 and 0 at least one starting structure didn't settle, or rearranged the whole cell, and is left out. At a charge of 0 or above, the vacancy's holes can bond the anions around it in many ways. So further starting structures brought those anions together, or moved one towards the empty site. The most promising new structures, if any, were also relaxed in r²SCAN, and count where it finds them clearly lower. A still lower one isn't ruled out.", "These further numbers aren't settled. With a calculated band mass of 4 free-electron masses, a hydrogen-like model would bind the electron at a charge of +1 by roughly 1.4 eV, though it doesn't hold for so tight an orbit."], "on_the_method": {"known_error": "This sort of defect wasn't checked systematically, but donors' levels deeper than 0.1 eV were 0.4 eV from measured ones on average, and anion vacancies' 0.6 eV; formation energies were 0.5 eV off for Schottky and Frenkel pairs, nearly all in halides, and a like calculation of neutral oxygen vacancies was 0.8 eV off."}}, "run_times": {"this_property": ["Our DFT code, r²SCAN single point (11 atoms, 80 k-points): 13 s on 4 vCPUs (Intel Xeon).", "Our DFT code, HSE06 single point with band energies (11 atoms, 45 k-points, bands at 3 k-points): 24 s on 16 vCPUs (AMD EPYC).", "Our DFT code, r²SCAN single point with band energies (11 atoms, 175 k-points, bands at 4 k-points): 20 s on 4 vCPUs (Intel Xeon).", "Our DFT code, r²SCAN DFPT Γ-point phonons, permittivity and Born charges with their ground state (11 atoms, 80 k-points, further k-points of its own for the field's response): 18 s on 16 vCPUs (AMD EPYC).", "pydefect, finite-size charge corrections, 26 runs: 2 to 5 s each on 4 vCPUs, summing to 62 s.", "Its runs, timed or not, include those on the perfect crystal, and any on an element, but not those behind its hull of competing phases."]}}